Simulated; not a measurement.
{"formula": "Nb4InC2Bi", "space_group": "P-6m2", "property": "electric field gradients and quadrupole couplings", "method": {"name": "r²SCAN", "program": "dft", "known_error": "In our tests on 74 crystals, 83 quadrupole couplings of various elements lay typically 10% from the measured ones, and within 25% four times in five, though small ones can be far off."}, "notes": ["The gradients are for atoms at rest. Vzz is the tensor's principal value of largest size. A coupling is the size of eQVzz/h, for the isotope's tabulated quadrupole moment Q (Stone, IAEA, INDC(NDS)-0833, 2021, and for Bi arXiv:2503.19488). A site's number counts its element's sites in the structure's order. The gradients are calculated with harder PAW data than usual, which can change the gradients at elements other than Bi by about a tenth.", "Spin–orbit coupling is left out, which can move the gradients at and beside In and Bi. In our tests it moved some heavy elements' by next to nothing, and Bi's in Bi₂Se₃ by over half.", "At Nb1, Nb2, In and C, a coarser mesh of k-points may change the gradient by up to a quarter, or by 0.04 × 10²¹ V/m² where it is small."], "values": {"sites": {"Nb1": {"Vzz_1e21_V_per_m2": 2.89, "asymmetry": 0.0, "isotope": "93Nb", "quadrupole_coupling_size_MHz": 22.4, "highest_NQR_line_MHz": 3.73}, "Nb2": {"Vzz_1e21_V_per_m2": 1.65, "asymmetry": 0.0, "isotope": "93Nb", "quadrupole_coupling_size_MHz": 12.8, "highest_NQR_line_MHz": 2.13}, "In": {"Vzz_1e21_V_per_m2": -23.5, "asymmetry": 0.0, "isotope": "115In", "quadrupole_coupling_size_MHz": 438, "highest_NQR_line_MHz": 73.0}, "C": {"Vzz_1e21_V_per_m2": 0.14, "asymmetry": 0.0}, "Bi": {"Vzz_1e21_V_per_m2": -39.2, "asymmetry": 0.0, "Vzz_axis": "along c", "isotope": "209Bi", "quadrupole_coupling_size_MHz": 400, "highest_NQR_line_MHz": 66.6}}}, "structure": {"cell": {"a": 3.294, "c": 13.887}, "sites": [["Nb", "2g", 0, 0, 0.3321], ["Nb", "2h", "1/3", "2/3", 0.1701], ["In", "1a", 0, 0, 0], ["C", "2i", "2/3", "1/3", 0.2513], ["Bi", "1d", "1/3", "2/3", 0.5]], "relaxed_in": "r²SCAN", "starting_structure": "a calculated one from the Open Quantum Materials Database"}, "ground_state": {"method": "r²SCAN", "program": "dft", "energy_above_hull_meV_per_atom": 102, "magnetic_order": "none"}, "notes_on_the_results": {"notes": ["By Löwdin's projections, Bi's p orbital along the axis of Vzz holds 1.27 electrons, and the two across it 1.06 each on average. These counts move charge from anions to cations, so they compare only between sites with like neighbours, and to about 0.03 electron. In our tests such counts followed large changes of a gradient, but not always those of about 10%."]}, "run_times": {"this_property": ["r²SCAN single point with electric field gradients (8 atoms, 3,750 k-points, 800 eV cutoff): 38 s on 16 vCPUs (AMD EPYC).", "r²SCAN single point with electric field gradients (8 atoms, 1,805 k-points, 800 eV cutoff): 64 s on 4 vCPUs (Intel Xeon).", "r²SCAN single point (8 atoms, 900 k-points): 15 s on 4 vCPUs (AMD EPYC).", "Together these used 15 vCPU-minutes."]}}